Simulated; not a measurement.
{"reaction": "[Ce(C₄H₄O₆)(H₂O)₆]²⁺ ⇌ [Ce(C₄H₄O₆)(OH)(H₂O)₄]⁺ + H₂O + H⁺", "what": "Loss of a proton from Ce(IV) with 1 × L-tartrate, at a net charge of +2", "ligand": {"name": "L-tartrate", "as_a_neutral_molecule": "C₄H₆O₆", "SMILES_without_its_movable_protons,_and_with_its_donors_numbered": "[O-:2]C(=[O:3])[C@H]([O-:1])[C@@H]([O-:6])C([O-:4])=[O:5]"}, "about": "An equilibrium in water at 25 °C and infinite dilution, of the sort that decides what wet etches, cleans and polishes dissolve and keep in solution. A complex here has one central atom, and is given in its lowest form found, with whatever number of bound waters that has. Ions and ligands are crossed to fill series, so many of these species would really precipitate, polymerise or react further, or form too slowly to be seen, and none of that is considered.", "series": ["Loss of a proton from M(IV) with 1 × L-tartrate, at a net charge of +2", "Loss of a proton from Ce(IV) with 1 × L, at a net charge of +2", "Loss of a proton from Ce(IV) with n × L-tartrate, at a net charge of +4 − 2n", "Loss of a proton from Ce(IV) with 1 × L-tartrate, at a net charge of q"], "method": {"solvent": "There are two models of the water, both inside a continuum. The fuller one gives each solute 12 explicit outer waters, beyond any that are bound to its centre. The other has no outer waters. The continuum has no hydrogen bonds, and hydrates small or highly charged ions too weakly, so without outer waters a reaction that neutralises charge is often too favourable by many powers of ten.", "structures": "The learned potential OrbMol-v2, with a cheap continuum and corrections from DFT, searched the number of bound waters, the donors, the protons' places, the shape and the conformation. The lowest forms were then relaxed in B3LYP-D4 by PySCF, in C-PCM water with SMD's radii, with def2-SVP on H to F, def2-TZVP on heavier atoms (less the main groups' f functions), and diffuse functions on N, chalcogens and halogens. They were ranked by their free energy in ωB97M-V, the main method, less 8 kJ/mol for each bound water, which is our estimate of its gain from outer waters. The lowest was given outer waters, as were any close second and any likely form with one or two more bound waters, which may last only among outer ones. The lowest of those was then taken, by that method and the potential's vibrations, or by DFT's own where those were in doubt. It's used in every method. The model with no outer waters uses the form from which that cluster was begun, which needn't be its own lowest. Except under its clusters, a species is described below as it is with no outer waters.", "outer_waters": "The learned potential searched about 250 arrangements of the outer waters on that form, and B3LYP-D4 relaxed the whole of the likeliest cluster in which the solute keeps its protons and ligands. Its vibrations are from one-sided differences of DFT's forces, less the potential's estimate of their anharmonic error. A solute X has the chemical potential of X(H₂O)₁₂, less that of (H₂O)₁₂ at a twelfth of the liquid's concentration. One minimum so stands for the liquid's many arrangements. Bound waters may come off as it relaxes, which leaves more than 12 outer ones, and those further ones are subtracted at water's own chemical potential. The solute's conformation isn't searched again among the waters, so it may keep an inner hydrogen bond that they would really open. A free ligand, or an ion with only water's ligands, usually has the mean of two or three independent searches. Any CCSD(T) value with outer waters is ωB97M-V's, plus what CCSD(T) changes in the reaction without them, in which each proton is for this counted as H₃O⁺ less H₂O. There is none if a species has another form among the waters.", "free_energies": "All methods share the terms for nuclear motion: a rigid rotor with B3LYP-D4's unscaled harmonic vibrations, from differences of its forces, with Grimme's free-rotor entropy for modes under about 100 cm⁻¹. Small imaginary wavenumbers, which waters' nearly free turns often give, count as real. The terms include the spin's multiplicity and the symmetry number, which for a complex and its clusters is that of its donors on the nearest ideal polyhedron, halved if it's chiral and its ligand isn't. A linear complex has the whole molecule's, if that is larger. Other forms, conformers and orbital degeneracy aren't counted. Solutes are at 1 mol/L, and water is the pure liquid.", "stand_ins": "So it searched again, with a closed-shell element standing in for the centre, for the forms and outer waters of [Ce(C₄H₄O₆)(H₂O)₆]²⁺, and for the forms and outer waters of [Ce(C₄H₄O₆)(OH)(H₂O)₄]⁺. DFT relaxed both results with the real element, and the second was taken if it was clearly lower or a new form.", "energies": "Final energies are single points by PySCF, in the def2-TZVPD basis with density fitting, in SMD's continuum of water at 25 °C, with SMD18's radii for Br and I and at least 2 Å for each metal. Elements past Kr have def2's scalar-relativistic core potentials, and there is no other relativity, no spin–orbit coupling and no counterpoise correction. The second continuum is C-PCM, with 1.2 times the van der Waals radii (1.32 Å for H, and at least 2.4 Å for metals) and no surface tensions. The values in a vacuum are on the same structures. There most ions with two or more negative charges don't bind their last electrons, which only the basis holds in. Ce has def2-TZVP, with no diffuse functions.", "water": "With outer waters, a water molecule's chemical potential is the step from (H₂O)₁₂ to (H₂O)₁₃, by the means of about 16 searches of each. Without them, it's that of one molecule in the continuum, at 55.34 mol/L.", "protons": "With outer waters, the proton's chemical potential is calculated, as the step from (H₂O)₁₂ to H⁺(H₂O)₁₂. Without them it isn't calculated: its hydration free energy is −1112.5 kJ/mol, which Tissandier and colleagues derived from measurements (as given by Kelly, Cramer and Truhlar, J. Phys. Chem. B 111, 408).", "properties": "Charges, spins and Wiberg's bond orders are of ωB97M-V's orbitals in SMD, in intrinsic atomic orbitals that are built on the free atoms' Hartree–Fock orbitals. The frontier levels are that calculation's too, where the lowest empty one is often a diffuse state, and the dipole is about the centre of mass.", "tests": "Of 464 species that were searched again with twice the starts, 13 came out over 14 kJ/mol lower with outer waters, which is 2.5 powers of ten in a constant, and 13 as much higher. The largest fall was 25 kJ/mol. Of 925 searches of outer waters on ions that had several, 1 ended over 25 kJ/mol above their middle one, or the lower of two. Such a stray is left out, but wouldn't be noticed in a complex with a ligand, which nearly always has only one. In 189 reactions with no outer waters, ωB97M-V/def2-QZVPPD was 2.9 kJ/mol from the main method on average (4.2% of their free energies' mean size). In 189 reactions with no outer waters, ωB97M-V by Psi4 was 0.9 kJ/mol from the main method on average (1.3% of their free energies' mean size).", "runs": "The runs below include those on rival forms, whose warnings needn't apply to the forms that are used."}, "results": [{"model": "with 12 outer waters", "equation": "[Ce(C₄H₄O₆)(H₂O)₆]²⁺ ⇌ [Ce(C₄H₄O₆)(OH)(H₂O)₄]⁺ + H₂O + H⁺", "known_error": "Against 183 pKa values of complexes and oxoacids that were measured, or follow from measured constants, ωB97M-V's values with 12 outer waters were 1.6 powers of ten off on average (26% of their mean size), with a mean error of −0.3. The other methods' average misses were: PBE0-D3(BJ) 2.2, r²SCAN-D4 2.6, CCSD(T) 2.1 (on 81). Between like-charged cases that differ only in the ion or the ligand, the 1548 changes were off by 55% of their measured mean size, and 90% of the 1221 of a power of ten or more had the right sign. Within one oxidation state, the 563 changes were off by 80% of their measured mean size, and 85% of the 362 of a power of ten or more had the right sign. The check of ωB97M-V, whose marks were 2 powers of ten, 50% and 85%, was missed. For the 27 with this case's charges, the mean error was −0.4, with a standard deviation of 1.6. For the 9 with this ligand, the mean error was −1.7, with a standard deviation of 3.1. Too few have this ion to give an error for those.", "scatter": "Independent searches of one solute's outer waters scatter by about 6 kJ/mol, which here is a standard deviation of about 1.4 in the value.", "pKa": {"ωB97M-V": -0.3, "PBE0-D3(BJ)": -0.1, "r²SCAN-D4": -0.1}, "agreement": "The 3 methods agree in sign, and span 0.2. They share the structures and the model of the water, whose errors aren't in that spread."}, {"model": "with no outer waters", "equation": "[Ce(C₄H₄O₆)(H₂O)₆]²⁺ ⇌ [Ce(C₄H₄O₆)(OH)(H₂O)₄]⁺ + H₂O + H⁺", "known_error": "Against 184 pKa values of complexes and oxoacids that were measured, or follow from measured constants, ωB97M-V's values with no outer waters were 3.7 powers of ten off on average (61% of their mean size), with a mean error of −1.6. The other methods' average misses were: PBE0-D3(BJ) 3.7, r²SCAN-D4 3.6, LC-ωPBE-D3(BJ) 3.8, CCSD(T) 4.3 (on 98). Between like-charged cases that differ only in the ion or the ligand, the 1583 changes were off by 91% of their measured mean size, and 87% of the 1256 of a power of ten or more had the right sign. Within one oxidation state, the 564 changes were off by 118% of their measured mean size, and 85% of the 363 of a power of ten or more had the right sign. The check of ωB97M-V, whose marks were 2 powers of ten, 50% and 85%, was missed. For the 27 with this case's charges, the mean error was −3.1, with a standard deviation of 2.6. For the 9 with this ligand, the mean error was −3.4, with a standard deviation of 1.5. Too few have this ion to give an error for those.", "pKa": {"ωB97M-V": -3.7, "PBE0-D3(BJ)": -0.7, "r²SCAN-D4": -1.1, "LC-ωPBE-D3(BJ)": -1.4}, "agreement": "The 4 methods agree in sign, and span 3.0, or 81% of ωB97M-V's value. They share the structures and the model of the water, whose errors aren't in that spread.", "in_another_continuum": {"ωB97M-V in C-PCM": -8.3}}], "free_energy's_parts_kJ_per_mol": {"ωB97M-V energy in a vacuum": 717.0, "ωB97M-V SMD solvation": 457.4, "the protons' cited hydration": -1112.5, "B3LYP-D4 nuclear motion, with spin and symmetry": -83.2, "total with no outer waters": -21.3, "ωB97M-V change to the model with outer waters": 19.5, "total with 12 outer waters": -1.8}, "species": [{"species": "[Ce(C₄H₄O₆)(H₂O)₆]²⁺", "spin": "singlet", "coordination_number": 8, "shape": "square antiprismatic", "bonds_to_the_centre": [{"donor": "alcohol O of C₄H₄O₆", "B3LYP-D4_lengths_Å": [2.089], "ωB97M-V_bond_orders": [1.25]}, {"donor": "carboxyl O of C₄H₄O₆", "B3LYP-D4_lengths_Å": [2.334], "ωB97M-V_bond_orders": [0.61]}, {"donor": "H₂O", "B3LYP-D4_lengths_Å": [2.45, 2.492, 2.496, 2.509, 2.511, 2.54], "ωB97M-V_bond_orders": [0.42, 0.38, 0.38, 0.37, 0.36, 0.36]}], "ωB97M-V_charges_e": {"Ce": 1.47, "C₄H₄O₆": -0.73, "H₂O, on average": 0.21}, "the_ligands'_movable_protons_are_on": {"alcohol O": 1, "carboxyl O": 1}, "most_positive_proton": {"on": "O", "ωB97M-V_charge_e": 0.438, "B3LYP-D4_bond_length_Å": 0.971}, "ωB97M-V_levels_eV": {"highest filled": -10.11, "lowest empty": -2.134}, "ωB97M-V_dipole_D": 28.8, "ωB97M-V_SMD_solvation_energy_kJ_per_mol": -1032.1, "B3LYP-D4_zero_point_energy_kJ_per_mol": 619.5, "symmetry_number": 1, "searched": {"relaxations by the learned potential": 1008, "constitutions ranked by DFT": 128, "forms that DFT began to relax": 30}, "other_forms": [{"form": "[Ce(C₄H₄O₆)(H₂O)₇]²⁺", "spin": "singlet", "shape": "tricapped trigonal prismatic", "donors": {"carboxyl O of C₄H₄O₆": 1, "alcohol O of C₄H₄O₆": 1, "H₂O": 7}, "the_ligands'_movable_protons_are_on": {"alcohol O": 1, "carboxyl O": 1}, "free_energy_above_it_with_no_outer_waters_kJ_per_mol": {"ωB97M-V": 9.4, "PBE0-D3(BJ)": 15.1, "r²SCAN-D4": 7.2, "LC-ωPBE-D3(BJ)": 17.0}}, {"form": "[Ce(C₄H₄O₆)(H₂O)₆]²⁺", "spin": "singlet", "shape": "capped square antiprismatic", "donors": {"carboxyl O of C₄H₄O₆": 1, "alcohol OH of C₄H₄O₆": 1, "alcohol O of C₄H₄O₆": 1, "H₂O": 6}, "the_ligands'_movable_protons_are_on": {"alcohol O, bound to the centre": 1, "carboxyl O": 1}, "free_energy_above_it_with_no_outer_waters_kJ_per_mol": {"ωB97M-V": 6.9, "PBE0-D3(BJ)": 14.2, "r²SCAN-D4": 8.1, "LC-ωPBE-D3(BJ)": 11.9}}], "B3LYP-D4_harmonic_wavenumbers_cm⁻¹": "25 37 44 46 55 64 78 87 91 101 103 118 122 125 129 130 134 145 150 152 172 179 204 223 226 230 237 249 268 270 284 318 322 323 327 333 343 368 388 409 456 463 469 475 478 487 501 518 541 556 600 627 652 752 763 817 848 954 1078 1101 1116 1182 1242 1260 1302 1324 1354 1384 1410 1558 1561 1562 1563 1564 1572 1658 1739 3028 3071 3389 3681 3695 3738 3740 3741 3743 3745 3796 3819 3821 3823 3824 3827", "B3LYP-D4_atoms_Å": "Ce 0.000 0.000 0.000; O 0.742 -0.342 2.186; C -0.069 -0.810 3.071; O 0.170 -0.931 4.275; C -1.429 -1.244 2.495; O -1.540 -0.740 1.202; C -2.614 -0.873 3.418; O -2.673 -1.744 4.521; C -2.642 0.602 3.831; O -2.257 1.521 3.127; O -3.180 0.796 5.023; H -1.424 -2.350 2.471; H -3.537 -1.024 2.832; O -0.629 2.116 1.064; O 1.555 -1.946 -0.074; O -1.589 1.180 -1.521; O 2.203 1.171 0.274; O 1.109 0.179 -2.278; O -0.951 -1.808 -1.460; H -1.821 -1.692 4.990; H -3.216 1.753 5.220; H -1.274 1.917 1.787; H -1.017 2.821 0.523; H 2.413 -1.825 0.365; H 1.749 -2.320 -0.949; H -2.391 1.526 -1.096; H -1.895 0.654 -2.278; H 2.436 1.821 -0.408; H 2.345 1.613 1.127; H 2.075 0.069 -2.270; H 0.945 1.016 -2.743; H -0.757 -1.717 -2.407; H -1.912 -1.934 -1.394", "forms_compared_with_outer_waters": {"about": "Each is from its own search, and as DFT left it. Their free energies are by ωB97M-V and the learned potential's vibrations, and are unsure by about 10 kJ/mol. ", "forms": [{"form": "[Ce(C₄H₄O₆)(H₂O)₆]²⁺", "spin": "singlet", "shape": "square antiprismatic", "donors": {"carboxyl O of C₄H₄O₆": 1, "alcohol O of C₄H₄O₆": 1, "H₂O": 6}, "the_ligands'_movable_protons_are_on": {"alcohol O": 1, "carboxyl O": 1}, "free_energy_kJ_per_mol": 0}, {"form": "[Ce(C₄H₄O₆)(H₂O)₇]²⁺", "spin": "singlet", "shape": "capped square antiprismatic", "donors": {"carboxyl O of C₄H₄O₆": 1, "alcohol O of C₄H₄O₆": 1, "H₂O": 7}, "the_ligands'_movable_protons_are_on": {"alcohol O": 1, "carboxyl O": 1}, "free_energy_kJ_per_mol": 8}]}, "its_clusters_with_outer_waters": [{"hydrogen_bonds_given_to_the_outer_waters": 11, "hydrogen_bonds_taken_from_them": 6, "ωB97M-V_charge_on_them_e": 0.61, "B3LYP-D4_bonds_to_the_centre_Å": {"alcohol O of C₄H₄O₆": [2.1], "carboxyl O of C₄H₄O₆": [2.363], "H₂O": [2.418, 2.441, 2.528, 2.543, 2.544, 2.559]}, "ωB97M-V_chemical_potential_less_that_with_no_outer_waters_kJ_per_mol": -33.4}], "the_first_cluster's_B3LYP-D4_atoms_Å": "Ce 0.000 0.000 0.000; O 0.567 -0.099 2.292; C -0.313 -0.449 3.156; O -0.144 -0.483 4.383; C -1.670 -0.859 2.541; O -1.634 -0.579 1.185; C -2.883 -0.189 3.262; O -2.907 -0.543 4.621; C -2.861 1.319 3.027; O -3.277 1.797 1.963; O -2.326 2.023 3.977; H -1.788 -1.944 2.720; H -3.796 -0.572 2.786; O -0.793 2.292 0.716; O 1.623 -1.790 0.085; O -1.611 0.928 -1.735; O 2.010 1.521 0.439; O 1.259 0.370 -2.179; O -0.914 -1.915 -1.208; H -1.987 -0.496 4.957; H -2.208 3.028 3.738; H -1.719 2.244 1.021; H -0.796 2.898 -0.075; H 2.515 -1.445 0.336; H 1.754 -2.286 -0.771; H -2.528 0.887 -1.344; H -1.628 0.360 -2.522; H 2.081 2.149 -0.320; H 1.854 2.087 1.236; H 2.173 -0.018 -2.199; H 1.405 1.346 -2.257; H -0.681 -1.899 -2.169; H -1.907 -1.968 -1.147; O 1.754 3.022 -1.850; H 2.341 3.590 -2.371; H 0.871 3.459 -1.829; O -1.933 4.488 3.454; H -1.008 4.562 3.170; H -2.480 4.680 2.646; O 2.162 -2.968 -2.292; H 1.445 -2.680 -2.892; H 2.865 -2.297 -2.430; O 3.940 -0.406 0.481; H 4.611 -0.403 1.180; H 3.395 0.408 0.598; O -3.970 0.715 -0.475; H -4.757 1.194 -0.776; H -3.795 1.023 0.446; O 0.096 -1.602 -3.701; H -0.346 -1.493 -4.556; H 0.451 -0.723 -3.443; O -0.876 3.623 -1.602; H -1.272 2.798 -1.951; H -1.596 4.296 -1.565; O 3.768 -0.704 -2.223; H 4.060 -0.586 -1.289; H 4.448 -0.295 -2.780; O -3.586 -1.996 -0.920; H -4.084 -2.263 -1.708; H -3.832 -1.055 -0.762; O -2.910 5.431 -1.213; H -2.639 6.364 -1.209; H -3.652 5.391 -1.839; O 1.140 3.119 2.491; H 1.371 4.050 2.352; H 0.311 2.980 1.979; O -3.644 4.581 1.382; H -3.612 3.605 1.412; H -3.376 4.839 0.474"}, {"species": "[Ce(C₄H₄O₆)(OH)(H₂O)₄]⁺", "spin": "singlet", "coordination_number": 8, "shape": "dodecahedral", "bonds_to_the_centre": [{"donor": "carboxyl O of C₄H₄O₆", "B3LYP-D4_lengths_Å": [2.282, 2.339], "ωB97M-V_bond_orders": [0.68, 0.6]}, {"donor": "alcohol OH of C₄H₄O₆", "B3LYP-D4_lengths_Å": [2.594], "ωB97M-V_bond_orders": [0.3]}, {"donor": "OH", "B3LYP-D4_lengths_Å": [2.074], "ωB97M-V_bond_orders": [1.3]}, {"donor": "H₂O", "B3LYP-D4_lengths_Å": [2.507, 2.515, 2.53, 2.547], "ωB97M-V_bond_orders": [0.36, 0.35, 0.36, 0.34]}], "ωB97M-V_charges_e": {"Ce": 1.39, "C₄H₄O₆": -1.02, "H₂O, on average": 0.2, "OH": -0.2}, "the_ligands'_movable_protons_are_on": {"alcohol O, bound to the centre": 1, "alcohol O": 1}, "most_positive_proton": {"on": "O", "ωB97M-V_charge_e": 0.436, "B3LYP-D4_bond_length_Å": 0.971}, "ωB97M-V_levels_eV": {"highest filled": -10.01, "lowest empty": -1.888}, "ωB97M-V_dipole_D": 27.33, "ωB97M-V_SMD_solvation_energy_kJ_per_mol": -543.9, "B3LYP-D4_zero_point_energy_kJ_per_mol": 520.2, "symmetry_number": 1, "searched": {"relaxations by the learned potential": 528, "constitutions ranked by DFT": 64, "forms that DFT began to relax": 18}, "other_forms": [{"form": "[Ce(C₄H₄O₆)(OH)(H₂O)₅]⁺", "spin": "singlet", "shape": "dodecahedral", "donors": {"carboxyl O of C₄H₄O₆": 1, "alcohol O of C₄H₄O₆": 1, "OH": 1, "H₂O": 5}, "the_ligands'_movable_protons_are_on": {"alcohol O": 1, "carboxyl O": 1}, "free_energy_above_it_with_no_outer_waters_kJ_per_mol": {"ωB97M-V": 14.0, "PBE0-D3(BJ)": 11.7, "r²SCAN-D4": 9.0, "LC-ωPBE-D3(BJ)": 14.3}}, {"form": "[Ce(C₄H₄O₆)(OH)(H₂O)₄]⁺", "spin": "singlet", "shape": "pentagonal bipyramidal", "donors": {"carboxyl O of C₄H₄O₆": 1, "alcohol O of C₄H₄O₆": 1, "H₂O": 4, "OH": 1}, "the_ligands'_movable_protons_are_on": {"alcohol O": 1, "carboxyl O": 1}, "free_energy_above_it_with_no_outer_waters_kJ_per_mol": {"ωB97M-V": 9.1, "PBE0-D3(BJ)": -0.2, "r²SCAN-D4": 5.2, "LC-ωPBE-D3(BJ)": 1.6}}], "B3LYP-D4_harmonic_wavenumbers_cm⁻¹": "42 51 57 62 67 77 82 88 103 107 110 121 128 132 138 145 158 165 168 176 193 223 235 246 253 253 272 284 301 307 319 338 340 360 370 382 437 451 455 456 467 503 513 545 553 638 715 762 855 868 966 1044 1077 1127 1196 1232 1300 1314 1321 1369 1395 1425 1551 1554 1562 1564 1648 1666 3014 3116 3668 3743 3744 3745 3746 3746 3768 3825 3826 3826 3827", "B3LYP-D4_atoms_Å": "Ce 0.000 0.000 0.000; O -0.714 -2.201 0.342; C -0.017 -3.280 0.213; O -0.470 -4.424 0.284; C 1.474 -3.045 -0.086; O 1.862 -1.762 0.398; C 1.781 -3.071 -1.600; O 1.744 -4.394 -2.073; C 0.865 -2.164 -2.441; O 0.605 -0.997 -1.962; O 0.459 -2.581 -3.528; H 2.074 -3.832 0.391; H 2.797 -2.645 -1.704; O 0.200 -0.400 2.475; O -2.515 -0.164 -0.227; O -1.007 2.050 1.128; O -0.636 1.635 -1.791; O 1.738 1.102 0.260; H 1.998 -1.804 1.360; H 1.312 -4.366 -2.947; H -0.411 -1.072 2.818; H 0.083 0.380 3.042; H -3.037 0.641 -0.080; H -2.928 -0.857 0.314; H -0.380 2.542 1.683; H -1.774 1.872 1.696; H -0.964 1.245 -2.618; H -1.282 2.316 -1.541; H 2.649 0.780 0.357", "forms_compared_with_outer_waters": {"about": "Each is from its own search, and as DFT left it. Their free energies are by ωB97M-V and the learned potential's vibrations, and are unsure by about 10 kJ/mol. ", "forms": [{"form": "[Ce(C₄H₄O₆)(OH)(H₂O)₄]⁺", "spin": "singlet", "shape": "dodecahedral", "donors": {"carboxyl O of C₄H₄O₆": 2, "alcohol OH of C₄H₄O₆": 1, "H₂O": 4, "OH": 1}, "the_ligands'_movable_protons_are_on": {"alcohol O, bound to the centre": 1, "alcohol O": 1}, "free_energy_kJ_per_mol": 0}, {"form": "[Ce(C₄H₄O₆)(OH)(H₂O)₅]⁺", "spin": "singlet", "shape": "dodecahedral", "donors": {"carboxyl O of C₄H₄O₆": 1, "alcohol O of C₄H₄O₆": 1, "OH": 1, "H₂O": 5}, "the_ligands'_movable_protons_are_on": {"alcohol O": 1, "carboxyl O": 1}, "free_energy_kJ_per_mol": 22}]}, "its_clusters_with_outer_waters": [{"hydrogen_bonds_given_to_the_outer_waters": 9, "hydrogen_bonds_taken_from_them": 4, "ωB97M-V_charge_on_them_e": 0.5, "B3LYP-D4_bonds_to_the_centre_Å": {"carboxyl O of C₄H₄O₆": [2.312, 2.356], "alcohol OH of C₄H₄O₆": [2.556], "OH": [2.136], "H₂O": [2.397, 2.485, 2.507, 2.533]}, "ωB97M-V_chemical_potential_less_that_with_no_outer_waters_kJ_per_mol": -30.0}], "the_first_cluster's_B3LYP-D4_atoms_Å": "Ce 0.000 0.000 0.000; O -0.925 -2.147 -0.295; C -0.298 -3.263 -0.240; O -0.847 -4.375 -0.302; C 1.226 -3.134 -0.098; O 1.517 -1.956 0.636; C 1.931 -3.045 -1.468; O 1.910 -4.301 -2.103; C 1.354 -1.959 -2.392; O 1.099 -0.818 -1.862; O 1.198 -2.231 -3.588; H 1.621 -4.017 0.424; H 2.970 -2.733 -1.249; O -0.790 -0.631 2.174; O -2.404 0.138 -0.696; O -0.974 2.026 1.168; O -0.124 1.733 -1.777; O 1.758 0.887 0.827; H 1.510 -2.192 1.620; H 1.711 -4.129 -3.043; H -0.982 -1.549 2.489; H -0.609 -0.079 2.982; H -2.873 1.008 -0.667; H -2.963 -0.459 -0.132; H -0.362 2.343 1.871; H -1.842 1.797 1.597; H -0.625 1.320 -2.523; H -0.635 2.544 -1.527; H 2.593 0.393 0.862; O -3.401 1.354 2.179; H -3.537 0.405 1.978; H -3.334 1.427 3.157; O -3.930 -1.255 1.047; H -3.665 -2.204 1.112; H -4.868 -1.268 0.804; O -1.534 3.865 -0.792; H -2.465 3.577 -0.877; H -1.274 3.417 0.044; O 1.468 -2.826 3.092; H 0.524 -3.083 3.151; H 1.583 -2.136 3.791; O -0.289 0.831 4.365; H -1.167 1.164 4.658; H 0.193 1.596 3.979; O -1.324 -3.113 3.127; H -2.005 -3.482 2.513; H -1.746 -3.075 3.999; O -3.100 -3.890 1.207; H -3.714 -4.633 1.306; H -2.433 -4.164 0.532; O 1.743 -0.899 5.024; H 0.970 -0.295 4.932; H 1.684 -1.256 5.923; O -3.912 2.415 -0.354; H -3.938 2.234 0.610; H -4.827 2.337 -0.663; O 1.132 2.590 2.830; H 1.570 2.034 2.137; H 1.583 3.447 2.835; O -1.744 0.234 -3.426; H -2.159 0.016 -2.565; H -2.437 0.684 -3.933; O -2.901 1.623 4.914; H -3.378 1.039 5.527; H -3.047 2.518 5.259"}], "run_times": ["a search by a learned potential (OrbMol-v2, with a cheap continuum), with single points by B3LYP-D4 in C-PCM water in PySCF (39 atoms): 2,096 s on 16 vCPUs (AMD EPYC).", "relaxation of the likeliest forms by B3LYP-D4 in C-PCM water, in PySCF, 6 runs (33 to 42 atoms): 2,016 to 5,325 s each on 16 vCPUs (AMD EPYC, Intel Xeon).", "a search by a learned potential (OrbMol-v2, with a cheap continuum), with single points and forces by B3LYP-D4 in C-PCM water in PySCF, 3 runs (38 to 42 atoms): 2,387 to 3,005 s each on 16 vCPUs (AMD EPYC, Intel Xeon).", "a search by a learned potential (OrbMol-v2, with a cheap continuum and a closed-shell stand-in for the centre), with single points and forces by B3LYP-D4 in C-PCM water in PySCF, 2 runs (38 to 39 atoms): 3,567 to 3,633 s each on 16 vCPUs (AMD EPYC).", "a search by a learned potential (OrbMol-v2, with a cheap continuum), with single points by B3LYP-D4 in C-PCM water in PySCF (3 atoms): 18 s on 8 vCPUs (AMD EPYC).", "relaxation of the likeliest forms by B3LYP-D4 in C-PCM water, in PySCF (3 atoms): 17 s on 4 vCPUs (AMD EPYC).", "vibrations by B3LYP-D4 in C-PCM water, in PySCF (3 atoms): 5 s on 4 vCPUs (AMD EPYC).", "def2-TZVPD single points in PySCF, in four functionals in SMD water, and in ωB97M-V also in C-PCM and a vacuum (3 atoms): 11 s on 4 vCPUs (AMD EPYC).", "def2-TZVPD single points in PySCF, in four functionals in SMD water, and in ωB97M-V also in C-PCM and a vacuum, 12 runs (32 to 39 atoms): 990 to 1,701 s each on 16 vCPUs (AMD EPYC, Intel Xeon).", "def2-TZVPD single points in PySCF, in four functionals in SMD water, and in ωB97M-V also in C-PCM and a vacuum, 7 runs (26 to 30 atoms): 1,502 to 2,306 s each on 8 vCPUs (Intel Xeon).", "vibrations by B3LYP-D4 in C-PCM water, in PySCF, 7 runs (29 to 36 atoms): 1,426 to 2,795 s each on 32 vCPUs (AMD EPYC, Intel Xeon).", "a search of outer waters by a learned potential (OrbMol-v2, with a cheap continuum), 5 runs (65 to 72 atoms): 1,330 to 2,735 s each on 32 vCPUs (AMD EPYC).", "relaxation with outer waters by B3LYP-D4 in C-PCM water, in PySCF, 10 runs (65 to 72 atoms): 1,778 to 4,865 s each on 32 vCPUs (AMD EPYC).", "a search of outer waters by a learned potential (OrbMol-v2, with a cheap continuum), with a closed-shell stand-in for the centre, 5 runs (65 to 72 atoms): 1,407 to 3,416 s each on 32 vCPUs (AMD EPYC, Intel Xeon).", "def2-TZVPD single points in PySCF, in three functionals in SMD water, 5 runs (65 to 72 atoms): 1,760 to 2,872 s each on 60 vCPUs (Intel Xeon).", "vibrations with outer waters by B3LYP-D4 in C-PCM water, in PySCF, 11 runs (65 to 69 atoms): 2,933 to 8,278 s each on 32 vCPUs (AMD EPYC, Intel Xeon).", "a search for forms with more bound waters by a learned potential (OrbMol-v2, with a cheap continuum), with single points by B3LYP-D4 in C-PCM water in PySCF (35 atoms): 238 s on 16 vCPUs (Intel Xeon)."]}